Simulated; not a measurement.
{"formula": "DyNiSn", "space_group": "P-62m", "property": "Bader charges", "method": {"name": "r²SCAN, with Bader's analysis of the density", "program": "our DFT code", "known_error": "In our tests on ten compounds of lanthanides with 4f in the core, our DFT code's charge on the lanthanide was 0.03 to 0.08 e higher than VASP's, and no other element's differed by more."}, "notes": ["Sites are numbered by element in the order of the structure's list, and are given only where an element's atoms differ by 0.05 e or more.", "A Bader charge is not an oxidation state: in a salt it's usually smaller, and in an alloy it also counts how the atoms share the space.", "Our own script averages the atoms' charges, and gives any maximum of the density on a bond between two like atoms of a non-metal or metalloid to those atoms.", "Electrons between the atoms, as in an electride, count as an atom's unless the density has a maximum there.", "The values leave out spin–orbit coupling.", "The remaining notes are on the crystal's structure and ground state.", "Dy is calculated as trivalent, with its 4f electrons held in the core, so their moment and levels are left out. Its PAW file is pslibrary's, regenerated with an added f projector that was set by agreement with VASP.", "The ground state's values with spin–orbit coupling are our DFT code's without it, plus the changes that VASP finds in r²SCAN, since our DFT code can't add it with our PAW files that hold 4f electrons in the core."], "values": {"mean_charges_e": {"Dy": 1.47, "Ni": -0.98, "Sn": -0.49}, "charges_of_unlike_sites_e": {"Ni1": -0.75, "Ni2": -1.09}, "mean_basin_volumes_Å3": {"Dy": 16.8, "Ni": 18.2, "Sn": 23.9}}, "structure": {"cell": {"a": 7.222, "c": 3.913}, "sites": [["Dy", "3f", 0.4088, 0, 0], ["Ni", "1a", 0, 0, 0], ["Ni", "2d", "1/3", "2/3", 0.5], ["Sn", "3g", 0.7443, 0, 0.5]], "relaxed_in": "r²SCAN", "starting_structure": "a calculated one from the Open Quantum Materials Database"}, "ground_state": {"method": "r²SCAN", "program": "our DFT code", "energy_above_hull_meV_per_atom": 11, "magnetic_order_without_4f_moments": "none"}, "notes_on_the_results": {"notes": ["The remaining notes are on the crystal's structure and ground state.", "The crystal lies 11 meV per atom above another structure of this formula, a measured one (COD 1525178) in space group Pnma."]}, "run_times": {"this_property": ["Our DFT code, r²SCAN single point with Bader charges (9 atoms, 637 k-points): 45 s on 4 vCPUs (AMD EPYC)."]}}